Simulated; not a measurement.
{"formula": "Rh3IrIn4", "space_group": "P4/mmm", "property": "plasma frequency and Fermi velocity", "method": {"name": "r²SCAN", "program": "The DFT code and BoltzTraP2 26.3.1", "known_error": "In our tests on 28 metals, its plasma frequencies missed the measured ones by 13% in the median and were mostly too high, most of all in the magnets Fe and FeSn, at 1.7 and 2.6 times the measured."}, "notes": ["BoltzTraP2 interpolated the bands from 162 irreducible k-points. The sums over the Fermi surface are at 300 K, without spin–orbit coupling. The plasma frequency is Drude's, unscreened. All electrons are taken to have one mean free path λ, which isn't calculated. Correlations that make electrons heavier are left out."], "structure": {"cell": {"a": 3.126, "c": 13.527}, "sites": [["Rh", "1a", 0, 0, 0], ["Rh", "2g", 0, 0, 0.2474], ["Ir", "1b", 0, 0, 0.5], ["In", "2h", 0.5, 0.5, 0.124], ["In", "2h", 0.5, 0.5, 0.3725]], "relaxed_in": "r²SCAN", "starting_structure": "a calculated one from the Alexandria database"}, "values": {"plasma_frequency_eV": 5.29, "rms_fermi_velocity_1e5_m_per_s": 8.06, "resistivity_times_mean_free_path_1e-16_ohm_m2": 15.2, "lowest_plasma_frequency_eV": 4.74, "highest_plasma_frequency_eV": 6.24, "resistivity_times_mean_free_path_along_best_axis_1e-16_ohm_m2": 9.93, "resistivity_times_mean_free_path_along_worst_axis_1e-16_ohm_m2": 20.8}, "ground_state": {"method": "r²SCAN", "program": "dft", "energy_above_hull_meV_per_atom": 19, "magnetic_order": "none"}, "notes_on_the_results": {"notes": ["The plasma frequency is 4.74 eV in the ab plane and 6.24 along c, with a root mean square of 5.29. On their own k-mesh, these sums have 0.27 states per eV and atom at the Fermi level.", "The resistivity times λ is 20.8 × 10⁻¹⁶ Ω m² in the ab plane and 9.93 along c, with a harmonic mean of 15.2."]}, "run_times": {"this_property": ["r²SCAN single point with band energies, 2 runs (8 atoms, 324 k-points): 17 s (bands at 77 k-points) and 24 s (bands at 162 k-points) on 4 vCPUs (AMD EPYC).", "r²SCAN single point with band energies (8 atoms, 324 k-points, bands at 320 k-points): 20 s on 16 vCPUs (AMD EPYC).", "BoltzTraP2, band interpolation and Boltzmann transport, 2 runs (8 atoms, 10 bands): 9 s (77 irreducible k-points) and 10 s (162 irreducible k-points) on 4 vCPUs (AMD EPYC).", "Together these used 9.3 vCPU-minutes."]}}